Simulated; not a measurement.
{"material": "amorphous P₂Ti₂O₉ on 4H-SiC", "family": "amorphous insulators on GaN and silicon carbide", "design": {"channel": "4H-SiC", "host": "P", "guest": "Ti", "share": 0.5, "nitrogen": 0}, "what": "one cell of amorphous P₂Ti₂O₉", "formula": "Ti16O72P16", "method": "Quenched from the melt with the learned potential PET-MAD, which also gave the vibrations, and relaxed with its cell in r²SCAN (our DFT code). The gap with vibrations is from one snapshot, so its difference from the gap at rest is noisy. A gap is at Γ. It passes over one filled level for every 20 anions, and up to as many empty ones that are spread over fewer than ten atoms. The optical permittivity is from r²SCAN in VASP.", "check_against_measurements": {"summary": "Barriers for holes were compared with 18 photoemission values from three groups, mostly of simple oxides on GaN. A change of insulator within one group's values was 0.63 eV off, against 1.03 eV for predicting no change, but among the metal oxides alone it was hardly better than predicting no change. Barriers for electrons failed the same check (1.6 eV off, no better than no change), and oxynitrides, the interface's own dipole and the other properties are unchecked.", "properties": {"barrier for holes": {"bar": "missed, with an error in a change of 0.63 eV, where 0.5 was allowed and predicting no change gives 1.03", "least_change_taken_as_resolved": "0.65 eV"}}, "failed": {"barrier for electrons": "an error in a change of 1.63 eV, against a bar of 0.50 and 1.60 for predicting no change"}}, "known_limit": "Against 12 measured cases on GaN and SiC, ten of this method's conduction edges were within about 0.8 eV, as often high as low. MgO's was about 3 eV too low, and that of an oxide of Al and Ti 1.5 eV too high. So a change in the barrier for electrons between insulators was no better than predicting none.", "caveats": ["By our own rule, a cell is partly crystallised if its cations' strongest Bragg peak is over half a perfect crystal's. Glassy ones have 0.15 to 0.4 of it, and some lie between.", "The hybrid's gaps of these glasses can miss those of real films by about 2 eV either way. Silica's is 9.9 eV against a measured 8.9 (Afanas'ev and Stesmans, 2000), and MgO's barriers on GaN are 2.3 eV for holes and 0.1 for electrons, against a measured 1.2 and 2.8 (Supardan and colleagues, 2019)."], "quench_ps": 14.4, "partly_crystallised": false, "density_g_cm3": 2.374, "optical_permittivity_zz": 2.82, "gap_ev": {"r2scan": 2.989, "hse06": 4.083, "dielectric_dependent_pbe0": 5.887, "dielectric_dependent_pbe0_with_vibrations": 5.701}, "cations": {"P": {"anions_around": 4.0, "median_bond_angstrom": 1.535}, "Ti": {"anions_around": 5.25, "median_bond_angstrom": 1.911}}, "largest_force_left_ev_angstrom": 0.041, "structure_from_learned_potential": {"lattice_angstrom": [[11.854, 0.0, 0.0], [0.0, 11.854, 0.0], [0.0, 0.0, 11.854]], "sites_fractional": [["P", 0.4783, 0.2423, 0.3779], ["O", 0.3173, 0.2651, 0.0115], ["O", 0.953, 0.0743, 0.0839], ["P", 0.7629, 0.7565, 0.6086], ["O", 0.4359, 0.1842, 0.4947], ["O", 0.8913, 0.4465, 0.6397], ["O", 0.6001, 0.2083, 0.3656], ["O", 0.1108, 0.212, 0.0367], ["O", 0.4056, 0.1956, 0.284], ["O", 0.4648, 0.3665, 0.3997], ["O", 0.4126, 0.9902, 0.5587], ["O", 0.2385, 0.1583, 0.6135], ["O", 0.1414, 0.5538, 0.145], ["O", 0.2261, 0.1599, 0.404], ["Ti", 0.3471, 0.2675, 0.6631], ["P", 0.2691, 0.9863, 0.869], ["O", 0.0562, 0.4553, 0.7864], ["O", 0.1683, 0.4056, 0.9769], ["P", 0.178, 0.6177, 0.6161], ["Ti", 0.6205, 0.6191, 0.2872], ["O", 0.5546, 0.4782, 0.2151], ["P", 0.3848, 0.146, 0.0191], ["Ti", 0.506, 0.5445, 0.9057], ["O", 0.6811, 0.7724, 0.3029], ["O", 0.2668, 0.5894, 0.5284], ["O", 0.1349, 0.7346, 0.596], ["O", 0.4866, 0.6869, 0.9615], ["Ti", 0.3607, 0.4756, 0.4649], ["O", 0.0736, 0.5379, 0.594], ["O", 0.0879, 0.6166, 0.3462], ["O", 0.3241, 0.0792, 0.1112], ["O", 0.113, 0.7596, 0.1878], ["Ti", 0.3859, 0.7799, 0.0285], ["P", 0.0147, 0.4394, 0.6658], ["O", 0.0174, 0.1726, 0.4709], ["O", 0.6122, 0.0757, 0.5509], ["O", 0.4732, 0.6755, 0.3243], ["O", 0.2783, 0.9612, 0.7444], ["Ti", 0.8475, 0.3277, 0.2685], ["P", 0.6512, 0.4732, 0.1291], ["O", 0.0675, 0.3304, 0.6217], ["P", 0.198, 0.3074, 0.0516], ["Ti", 0.2708, 0.0981, 0.2653], ["Ti", 0.2181, 0.4625, 0.8354], ["O", 0.9039, 0.5738, 0.4424], ["O", 0.4263, 0.8362, 0.1636], ["P", 0.5469, 0.4651, 0.6472], ["O", 0.8102, 0.3787, 0.4043], ["O", 0.2087, 0.3372, 0.1755], ["Ti", 0.0191, 0.8466, 0.5509], ["Ti", 0.7804, 0.4945, 0.5126], ["P", 0.9457, 0.5862, 0.322], ["Ti", 0.7241, 0.1197, 0.4194], ["O", 0.2906, 0.3596, 0.5416], ["O", 0.1172, 0.3681, 0.393], ["O", 0.6798, 0.8139, 0.5124], ["O", 0.2899, 0.4946, 0.328], ["O", 0.2717, 0.6908, 0.0675], ["O", 0.5057, 0.1624, 0.0214], ["O", 0.2635, 0.3347, 0.7727], ["O", 0.9792, 0.2599, 0.1957], ["O", 0.3651, 0.4994, 0.8936], ["O", 0.6787, 0.5546, 0.4023], ["O", 0.0634, 0.8223, 0.3878], ["O", 0.6031, 0.4637, 0.0068], ["O", 0.8062, 0.1813, 0.3123], ["O", 0.659, 0.425, 0.6006], ["Ti", 0.4069, 0.8072, 0.3123], ["O", 0.459, 0.1458, 0.6923], ["O", 0.7392, 0.8122, 0.7154], ["O", 0.8859, 0.7742, 0.5596], ["O", 0.8222, 0.1471, 0.5441], ["O", 0.2572, 0.7467, 0.3397], ["O", 0.1219, 0.1025, 0.2153], ["O", 0.7172, 0.9695, 0.3727], ["O", 0.0267, 0.887, 0.7064], ["O", 0.5611, 0.5345, 0.7583], ["O", 0.7388, 0.3794, 0.1575], ["O", 0.9401, 0.9802, 0.5085], ["O", 0.9956, 0.1072, 0.6695], ["O", 0.48, 0.5337, 0.5593], ["O", 0.1565, 0.9609, 0.5577], ["P", 0.0283, 0.1541, 0.1379], ["Ti", 0.1566, 0.4574, 0.2717], ["O", 0.2246, 0.5912, 0.7339], ["O", 0.7053, 0.5905, 0.148], ["O", 0.4741, 0.3626, 0.6794], ["O", 0.144, 0.0175, 0.8802], ["P", 0.1312, 0.7422, 0.3183], ["O", 0.5251, 0.8849, 0.3887], ["P", 0.9431, 0.1024, 0.5502], ["P", 0.6532, 0.8587, 0.3923], ["Ti", 0.1419, 0.2675, 0.4974], ["P", 0.4918, 0.09, 0.5815], ["O", 0.3437, 0.0922, 0.9008], ["O", 0.9014, 0.6764, 0.2517], ["O", 0.3054, 0.9742, 0.3475], ["O", 0.7435, 0.63, 0.5986], ["P", 0.1415, 0.6686, 0.0872], ["O", 0.3151, 0.8907, 0.9428], ["O", 0.0755, 0.6843, 0.9852], ["Ti", 0.2699, 0.0388, 0.5015], ["Ti", 0.1111, 0.0038, 0.7166], ["O", 0.9659, 0.4681, 0.2678]]}, "structure_after_r2scan": {"lattice_angstrom": [[11.814, 0.243, -0.284], [0.243, 12.039, 0.031], [-0.284, 0.031, 11.88]], "sites_fractional": [["P", 0.4754, 0.2385, 0.3767], ["O", 0.3099, 0.2516, 0.0184], ["O", 0.9421, 0.0941, 0.0817], ["P", 0.7716, 0.763, 0.6001], ["O", 0.4443, 0.187, 0.4967], ["O", 0.8958, 0.4465, 0.6402], ["O", 0.5988, 0.2059, 0.3633], ["O", 0.1004, 0.2232, 0.0395], ["O", 0.4003, 0.1859, 0.2871], ["O", 0.4568, 0.3616, 0.3909], ["O", 0.4223, 0.994, 0.5604], ["O", 0.2507, 0.1601, 0.6107], ["O", 0.1246, 0.5568, 0.1402], ["O", 0.2268, 0.1547, 0.4051], ["Ti", 0.3603, 0.2661, 0.6609], ["P", 0.2754, 0.9845, 0.8729], ["O", 0.0661, 0.4496, 0.7846], ["O", 0.1743, 0.4048, 0.9746], ["P", 0.1775, 0.6129, 0.6175], ["Ti", 0.6169, 0.6246, 0.2865], ["O", 0.549, 0.4887, 0.2111], ["P", 0.3844, 0.1362, 0.0331], ["Ti", 0.5071, 0.543, 0.9045], ["O", 0.673, 0.7747, 0.2947], ["O", 0.2606, 0.581, 0.5291], ["O", 0.1351, 0.7311, 0.5988], ["O", 0.4801, 0.6795, 0.9662], ["Ti", 0.3553, 0.471, 0.4612], ["O", 0.0716, 0.5388, 0.5962], ["O", 0.0848, 0.6188, 0.3478], ["O", 0.3224, 0.068, 0.1179], ["O", 0.1036, 0.7586, 0.189], ["Ti", 0.3735, 0.7661, 0.0322], ["P", 0.0214, 0.4383, 0.6635], ["O", 0.0178, 0.1773, 0.4671], ["O", 0.6214, 0.0696, 0.5487], ["O", 0.4725, 0.6786, 0.3325], ["O", 0.2851, 0.9632, 0.7484], ["Ti", 0.8466, 0.3261, 0.2777], ["P", 0.6484, 0.477, 0.133], ["O", 0.0749, 0.3321, 0.6164], ["P", 0.1952, 0.3074, 0.0539], ["Ti", 0.2688, 0.0901, 0.2685], ["Ti", 0.2278, 0.4538, 0.835], ["O", 0.9053, 0.5733, 0.4445], ["O", 0.4122, 0.8256, 0.1659], ["P", 0.5492, 0.4661, 0.6449], ["O", 0.8168, 0.3805, 0.4107], ["O", 0.2073, 0.3406, 0.1765], ["Ti", 0.0224, 0.8499, 0.547], ["Ti", 0.7844, 0.5004, 0.5157], ["P", 0.9416, 0.5898, 0.325], ["Ti", 0.7263, 0.1158, 0.4134], ["O", 0.2938, 0.3556, 0.5388], ["O", 0.1208, 0.3677, 0.389], ["O", 0.6808, 0.8147, 0.5029], ["O", 0.2815, 0.4998, 0.3246], ["O", 0.2545, 0.6855, 0.0625], ["O", 0.504, 0.1564, 0.0467], ["O", 0.2793, 0.3297, 0.7723], ["O", 0.9807, 0.2665, 0.2046], ["O", 0.3709, 0.4918, 0.9], ["O", 0.6786, 0.5586, 0.4031], ["O", 0.0609, 0.8234, 0.3866], ["O", 0.6055, 0.4635, 0.0082], ["O", 0.8061, 0.1813, 0.3124], ["O", 0.6656, 0.4354, 0.6039], ["Ti", 0.3992, 0.8072, 0.3157], ["O", 0.4755, 0.1445, 0.6924], ["O", 0.7537, 0.8216, 0.7047], ["O", 0.8904, 0.7806, 0.5478], ["O", 0.824, 0.1524, 0.5386], ["O", 0.2535, 0.7431, 0.3426], ["O", 0.12, 0.1035, 0.2124], ["O", 0.714, 0.968, 0.3641], ["O", 0.0282, 0.89, 0.7023], ["O", 0.555, 0.5358, 0.7552], ["O", 0.7344, 0.3808, 0.1684], ["O", 0.9443, 0.9877, 0.5014], ["O", 0.0036, 0.1106, 0.6638], ["O", 0.4776, 0.5296, 0.5514], ["O", 0.1605, 0.9605, 0.5614], ["P", 0.0232, 0.1643, 0.1382], ["Ti", 0.147, 0.4599, 0.2674], ["O", 0.2293, 0.5834, 0.7353], ["O", 0.7032, 0.5897, 0.1521], ["O", 0.4857, 0.361, 0.6732], ["O", 0.1496, 0.0192, 0.8797], ["P", 0.1267, 0.7407, 0.3193], ["O", 0.5208, 0.8913, 0.3791], ["P", 0.9476, 0.1078, 0.5437], ["P", 0.6493, 0.8618, 0.3829], ["Ti", 0.1466, 0.2669, 0.4938], ["P", 0.503, 0.0895, 0.5812], ["O", 0.3529, 0.0817, 0.9119], ["O", 0.8909, 0.6818, 0.2581], ["O", 0.3013, 0.9671, 0.3538], ["O", 0.7562, 0.638, 0.5962], ["P", 0.1243, 0.6716, 0.0849], ["O", 0.3147, 0.8837, 0.9451], ["O", 0.0512, 0.6979, 0.9863], ["Ti", 0.2723, 0.0363, 0.5075], ["Ti", 0.1132, 0.0013, 0.7172], ["O", 0.9635, 0.4747, 0.2697]]}, "run_times": ["r²SCAN and HSE06 on the channel's crystal in our DFT code (8 atoms): 8 s on 16 vCPUs (Intel Xeon).", "melt, quench and vibrations of the glass with PET-MAD, 6 runs (104 atoms): 1,196 to 1,385 s each on 4 vCPUs (Intel Xeon).", "r²SCAN relaxation of the glass in our DFT code, 6 runs (104 atoms): 151 to 1,055 s each on 16 vCPUs (AMD EPYC, Intel Xeon).", "levels of the glass in our DFT code, once with HSE06 and twice with dielectric-dependent PBE0, 6 runs (104 atoms): 420 to 605 s each on 16 vCPUs (AMD EPYC, Intel Xeon).", "melt and quench of the insulator on the channel with PET-MAD, 10 runs (284 atoms): 857 to 1,917 s each on 16 vCPUs (AMD EPYC, Intel Xeon).", "r²SCAN relaxation of the stack in our DFT code, 10 runs (380 atoms): 222 to 725 s each on 16 vCPUs (AMD EPYC, Intel Xeon)."]}